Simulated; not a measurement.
{"formula": "Cu2CrSiS4", "space_group": "I-42m", "property": "band gap", "method": {"name": "HSE06, without phonons or spin–orbit coupling", "program": "dft", "known_error": "In our tests on 44 magnetic insulators of 3d metals, HSE06 missed the measured gap, mostly an edge of absorption, by 0.7 eV on average, and was usually too wide."}, "notes": ["Whether the gap is direct is judged in the zone of the magnetic cell, which is twice as large as the crystal's primitive cell and folds its bands.", "HSE06 can open a false gap in a magnetic chalcogenide, pnictide or intermetallic compound of V, Cr, Fe, Co or Ni that is really a metal, or make a real gap far too wide: in one of our tests three times the measured one.", "The remaining notes are on the crystal's structure and ground state.", "r²SCAN can choose the wrong magnetic order, or give one to a crystal that really has none."], "caution": "The crystal's structure or ground state is in some doubt; see the notes after the results.", "structure": {"cell": {"a": 5.429, "c": 9.885}, "sites": [["Cu", "4d", 0, 0.5, 0.25], ["Cr", "2a", 0, 0, 0], ["Si", "2b", 0, 0, 0.5], ["S", "8i", 0.2285, 0.2285, 0.377]], "relaxed_in": "r²SCAN", "starting_structure": "a calculated one from the Alexandria database"}, "values": {"band_gap_eV": 1.48, "gap_type": "indirect", "least_direct_gap_eV": 1.68}, "ground_state": {"method": "r²SCAN", "program": "dft", "energy_above_hull_meV_per_atom": 63, "band_gap_eV": 0.24, "magnetic_order": "antiferromagnetic"}, "notes_on_the_results": {"notes": ["The remaining notes are on the crystal's structure and ground state.", "Calculated moments can open a gap as narrow as this crystal's in one that is really a metal, as r²SCAN's do in TaSe₂, though a real gap may also be wider."]}, "run_times": {"this_property": ["HSE06 single point with band energies (16 atoms, 32 k-points, bands at 4 k-points, spin-polarised): 67 s on 16 vCPUs (Intel Xeon)."]}}